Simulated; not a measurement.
{"series": "Capture at the (0/-1) level of As_N in wurtzite GaN, alone and with a neighbouring defect", "what_changes": "the neighbour", "about": "These values are gathered from the members' own records, and the series may have further members that aren't given here. A pair of members is compared in the methods that have both. The methods disagree on it if two put it in opposite orders, each by more than any stated margin, and it's otherwise too close to tell if one is within that margin. Signs are counted likewise. A percentage is null where the mean size is within the margin. Agreement between methods doesn't show that they're right.", "quantities": [{"quantity": "the level above the valence band, in eV", "methods_and_checks": ["DFT, in supercells of 120 to 224 sites, with the screened hybrid HSE06, r²SCAN with 1/ε∞ of exact exchange (DD-r²SCAN), the middle-range hybrid HISS and plain r²SCAN. Each has its own band edges and its own curves, along the line between the two charges' minima. A small v is a vacancy. HSE06's levels passed their lab check, missing 55 measured ones, mostly in Si, Ge and GaN, by 0.13 eV on average (10% of the gap), while HISS's and r²SCAN's failed it. HSE06's differences within a host missed by 0.14 eV, nearly their own mean size, its only three in oxides were about 0.4 eV too shallow, and no gate oxide or silicon nitride was checked."], "members": [{"member": "As_N–v_N", "HSE06": 2.79, "DD-r²SCAN": 3.07, "HISS": 3.24, "r²SCAN": 2.23}, {"member": "As_N–Li_Ga", "note": "Its own record has further notes.", "HSE06": 1.34, "DD-r²SCAN": 1.37, "HISS": 1.52}, {"member": "As_N–Be_Ga", "HSE06": 1.39, "DD-r²SCAN": 1.61, "HISS": 1.69, "r²SCAN": 0.94}, {"member": "As_N–N_i", "note": "Its own record has further notes. At the charge 0 the two parts aren't bonded to each other, but lie on opposite sides of one Ga. At the charge -1 the two parts aren't bonded to each other, but lie on opposite sides of one Ga.", "HSE06": 2.47, "DD-r²SCAN": 2.73, "HISS": 2.87, "r²SCAN": 1.93}, {"member": "As_N–F_i", "note": "0 is never the stable charge. Its own record has further notes.", "HSE06": 1.45, "DD-r²SCAN": 1.63, "HISS": 1.72, "r²SCAN": 0.97}, {"member": "As_N–Mg_Ga", "note": "Its own record has further notes.", "DD-r²SCAN": 1.52, "HISS": 1.61, "r²SCAN": 0.86}, {"member": "As_N–Ca_Ga", "note": "Its own record has further notes.", "HSE06": 1.29, "DD-r²SCAN": 1.52, "HISS": 1.63, "r²SCAN": 0.82}, {"member": "As_N–Mn_Ga", "HSE06": 2.49, "DD-r²SCAN": 2.66, "HISS": 2.66, "r²SCAN": 2.22}, {"member": "As_N–Fe_Ga", "HSE06": 2.62, "DD-r²SCAN": 2.95, "HISS": 2.75, "r²SCAN": 2.31}, {"member": "As_N–Zn_Ga", "HSE06": 1.45, "DD-r²SCAN": 1.67, "HISS": 1.74, "r²SCAN": 1.04}, {"member": "As_N–Cd_Ga", "note": "Its own record has further notes.", "HSE06": 1.52, "DD-r²SCAN": 1.74, "HISS": 1.81, "r²SCAN": 1.09}]}, {"quantity": "the mean of the two charges' relaxation energies, in eV", "methods_and_checks": ["DFT, in supercells of 120 to 224 sites, with the screened hybrid HSE06, r²SCAN with 1/ε∞ of exact exchange (DD-r²SCAN), the middle-range hybrid HISS and plain r²SCAN. Each has its own band edges and its own curves, along the line between the two charges' minima. A small v is a vacancy. These missed their lab check: 20 in HSE06, mostly in GaN, were too large by 0.17 eV on average (53% of their mean), as an offset and not a factor, though changes within a host were good to 28%."], "members": [{"member": "As_N–v_N", "HSE06": 0.69}, {"member": "As_N–Li_Ga", "note": "Its own record has further notes.", "HSE06": 1.0}, {"member": "As_N–Be_Ga", "DD-r²SCAN": 0.6, "HISS": 0.67}, {"member": "As_N–N_i", "note": "Its own record has further notes. At the charge 0 the two parts aren't bonded to each other, but lie on opposite sides of one Ga. At the charge -1 the two parts aren't bonded to each other, but lie on opposite sides of one Ga.", "DD-r²SCAN": 0.73, "HISS": 0.78, "r²SCAN": 0.66}, {"member": "As_N–F_i", "note": "0 is never the stable charge. Its own record has further notes.", "HSE06": 0.77, "DD-r²SCAN": 0.78, "HISS": 0.87, "r²SCAN": 0.65}, {"member": "As_N–Mg_Ga", "note": "Its own record has further notes.", "HSE06": 0.52, "DD-r²SCAN": 0.54, "HISS": 0.6}, {"member": "As_N–Ca_Ga", "note": "Its own record has further notes.", "HSE06": 0.54, "DD-r²SCAN": 0.56, "HISS": 0.6}, {"member": "As_N–Mn_Ga", "HISS": 0.52}, {"member": "As_N–Fe_Ga", "DD-r²SCAN": 0.47}, {"member": "As_N–Zn_Ga", "HISS": 0.52, "r²SCAN": 0.39}, {"member": "As_N–Cd_Ga", "note": "Its own record has further notes.", "HSE06": 0.41, "DD-r²SCAN": 0.42}]}, {"quantity": "the classical barrier to capturing an electron, in eV, where the level is in the gap and the curves give one under 2.5", "methods_and_checks": ["DFT, in supercells of 120 to 224 sites, with the screened hybrid HSE06, r²SCAN with 1/ε∞ of exact exchange (DD-r²SCAN), the middle-range hybrid HISS and plain r²SCAN. Each has its own band edges and its own curves, along the line between the two charges' minima. A small v is a vacancy. These missed their lab check: half of 16 in HSE06 were 0.12 to 2.3 eV where the measured activation energy is under 0.09, so a high one doesn't show that the real capture is slow."], "members": [{"member": "As_N–v_N", "HSE06": 0.03, "DD-r²SCAN": 0.0, "HISS": 0.0}, {"member": "As_N–Li_Ga", "note": "Its own record has further notes. HSE06's and DD-r²SCAN's rest on an extended curve.", "HSE06": 0.03, "HISS": 0.09}, {"member": "As_N–Be_Ga"}, {"member": "As_N–N_i", "note": "Its own record has further notes. At the charge 0 the two parts aren't bonded to each other, but lie on opposite sides of one Ga. At the charge -1 the two parts aren't bonded to each other, but lie on opposite sides of one Ga.", "HSE06": 0.0, "DD-r²SCAN": 0.02, "HISS": 0.05, "r²SCAN": 0.02}, {"member": "As_N–F_i", "note": "0 is never the stable charge. Its own record has further notes."}, {"member": "As_N–Mg_Ga", "note": "Its own record has further notes."}, {"member": "As_N–Ca_Ga", "note": "Its own record has further notes."}, {"member": "As_N–Mn_Ga", "HSE06": 0.03, "r²SCAN": 0.05}, {"member": "As_N–Fe_Ga", "note": "HSE06's, DD-r²SCAN's and HISS's rest on an extended curve.", "HSE06": 0.01, "DD-r²SCAN": 0.05, "r²SCAN": 0.08}, {"member": "As_N–Zn_Ga"}, {"member": "As_N–Cd_Ga", "note": "Its own record has further notes."}]}, {"quantity": "the classical barrier to capturing a hole, in eV, where the level is in the gap and the curves give one under 2.5", "methods_and_checks": ["DFT, in supercells of 120 to 224 sites, with the screened hybrid HSE06, r²SCAN with 1/ε∞ of exact exchange (DD-r²SCAN), the middle-range hybrid HISS and plain r²SCAN. Each has its own band edges and its own curves, along the line between the two charges' minima. A small v is a vacancy. These missed their lab check: half of 16 in HSE06 were 0.12 to 2.3 eV where the measured activation energy is under 0.09, so a high one doesn't show that the real capture is slow."], "members": [{"member": "As_N–v_N"}, {"member": "As_N–Li_Ga", "note": "Its own record has further notes. HSE06's is not found, as the level stops moving."}, {"member": "As_N–Be_Ga", "note": "HSE06's, DD-r²SCAN's, HISS's and r²SCAN's rest on an extended curve."}, {"member": "As_N–N_i", "note": "Its own record has further notes. At the charge 0 the two parts aren't bonded to each other, but lie on opposite sides of one Ga. At the charge -1 the two parts aren't bonded to each other, but lie on opposite sides of one Ga. HSE06's, DD-r²SCAN's, HISS's and r²SCAN's rest on an extended curve."}, {"member": "As_N–F_i", "note": "0 is never the stable charge. Its own record has further notes. HSE06's, DD-r²SCAN's, HISS's and r²SCAN's rest on an extended curve."}, {"member": "As_N–Mg_Ga", "note": "Its own record has further notes. HSE06's, DD-r²SCAN's, HISS's and r²SCAN's rest on an extended curve."}, {"member": "As_N–Ca_Ga", "note": "Its own record has further notes. HSE06's, DD-r²SCAN's, HISS's and r²SCAN's rest on an extended curve."}, {"member": "As_N–Mn_Ga"}, {"member": "As_N–Fe_Ga", "note": "HSE06's is over 2.5."}, {"member": "As_N–Zn_Ga", "note": "r²SCAN's rests on an extended curve."}, {"member": "As_N–Cd_Ga", "note": "Its own record has further notes. DD-r²SCAN's and r²SCAN's rest on an extended curve."}]}]}